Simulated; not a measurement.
{"formula": "LiP", "space_group": "P2_12_12_1", "property": "Bader charges", "method": {"name": "r²SCAN, with Bader's analysis of the density", "program": "our DFT code", "known_error": "In our tests on over 100 crystals, our DFT code's and VASP's mean charges of an element differed by 0.01 e in the median, and by about 0.3 e at most, in perchlorates, where our DFT code's match a calculation with all the electrons."}, "notes": ["Sites are numbered by element in the order of the structure's list, and are given only where an element's atoms differ by 0.05 e or more.", "A Bader charge is not an oxidation state: in a salt it's usually smaller, and in an alloy it also counts how the atoms share the space.", "Our own script averages the atoms' charges, and gives any maximum of the density on a bond between two like atoms of a non-metal or metalloid to those atoms.", "The remaining notes are on the crystal's structure and ground state.", "The gap in r²SCAN is typically 20 to 30% too narrow, by our tests."], "structure": {"cell": {"a": 4.915, "b": 5.63, "c": 9.258}, "sites": [["Li", "4a", 0.1307, 0.1036, 0.0658], ["Li", "4a", 0.1569, 0.2178, 0.7539], ["P", "4a", 0.1199, 0.1637, 0.3672], ["P", "4a", 0.1369, 0.5376, 0.9519]], "relaxed_in": "r²SCAN", "starting_structure": "a calculated one from the Alexandria database"}, "values": {"mean_charges_e": {"Li": 0.88, "P": -0.88}, "charges_of_unlike_sites_e": {"P1": -0.79, "P2": -0.97}, "mean_basin_volumes_Å3": {"Li": 3.7, "P": 28.3}}, "ground_state": {"method": "r²SCAN", "program": "our DFT code", "energy_above_hull_meV_per_atom": 7, "magnetic_order": "none"}, "notes_on_the_results": {"notes": ["The remaining notes are on the crystal's structure and ground state.", "The crystal lies 7 meV per atom above another structure of this formula, a measured one (COD 9015447) in space group P2_1/c."]}, "run_times": {"this_property": ["Our DFT code, r²SCAN single point with Bader charges (16 atoms, 150 k-points): 32 s on 4 vCPUs (Intel Xeon)."]}}